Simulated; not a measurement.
{"material": "amorphous SiO₂/largely crystalline HfO₂ with an oxide layer of 50% Ag and 50% Lu, at 10.9×10¹⁴ cations/cm²", "family": "thinner and thicker dipole layers between amorphous silica and largely crystalline hafnia", "design": {"dopant": "Lu", "codopant": "Ag", "share": 50, "cations": 12}, "added_cations_1e14_per_cm2": {"Ag": 5.44, "Lu": 5.44}, "method": "Learned potentials made this structure. NEP89 quenched the two films, and PET-MAD relaxed them, and then, with every mass set to 25 u, melted the middle of the stack at 5000 K, held it at 3200 K for 4.5 ps, cooled it to 1400 K in 9 ps and then to 100 K, and relaxed it. r²SCAN at 500 eV (PAW, Γ point, dipole correction) then relaxed it for up to 12 steps, towards 0.12 eV/Å. Atoms tagged 0 stayed where the potentials put them, and those tagged 2 moved as one body. The undoped stacks' and crystalline oxides' values were calculated beforehand in the DFT code, with the same PAW files. A threshold shift is the vacuum step of a blank, which is the same stack with a layer of HfO₂, less this stack's. The blank's layer has as many cations as this one. What HSE06 adds to the blank is taken from a blank with eight. No cell was tested for whether bonds still join the silica to the hafnia.", "check_against_measurements": "At this dose the method failed its check. With La, Al and Y, mean shifts from the blank were 0.37 V off, where predicting no shift gives 0.29, though the three came out in the measured order. From the stack with no layer, which wasn't the check's zero, they were 0.20 V off. The measured values were interpolated or scaled from other doses, and the other elements and quantities are unchecked at this one. No measured shift was compared for Ag. No measured shift was compared for Lu.", "limits": "There is no silicon channel, gate metal or fixed charge, and the layer was put at the interface by hand. The potentials have no explicit long-range electrostatics. PET-MAD's energies favour large dipoles more than r²SCAN's do, so it probably exaggerates differences between layers. The slab's free faces can set its gap. The melt's height is fixed by an assumed volume for each oxide, which the added thickness mostly repeats.", "note": "This is one small glass. Its step scatters from glass to glass by 0.6 to 1.2 V, depending on the layer, so only the mean of many is a prediction. A state's shares are as the DFT code divides it among the atoms, and another division would give other shares.", "zero_of_the_shifts": "The blank only adds HfO₂ to HfO₂, which should shift nothing, yet its vacuum step lies 0.41 ± 0.05 V from that of the stack with no layer, for an unknown cause. So the zero of these shifts is unsure by about that much, and those from the blank were mostly more negative than the measured ones.", "threshold_shift_of_all_cells_V": {"mean": -1.001, "standard_error": 0.092, "cells": 122, "mean_from_the_stack_with_no_layer": -0.573}, "r2SCAN": {"vacuum_step_hafnia_less_silica_eV": -1.301, "slab_gap_eV": 2.272, "highest_filled_state_shares": {"O": 0.48, "Si": 0.01, "Hf": 0.02, "Lu": 0.0, "Ag": 0.49}, "lowest_empty_state_shares": {"O": 0.45, "Si": 0.02, "Hf": 0.04, "Lu": 0.06, "Ag": 0.43}, "threshold_shift_V": 0.216, "largest_force_left_eV_per_angstrom": 0.091, "dopants": {"Ag": {"effective_coordination_number": 2.65, "oxygen_bond_angstrom": 2.263, "share_of_its_oxygens_on_Si": 0.33, "share_of_its_oxygens_on_Hf": 0.42}, "Lu": {"effective_coordination_number": 4.61, "oxygen_bond_angstrom": 2.172, "share_of_its_oxygens_on_Si": 0.09, "share_of_its_oxygens_on_Hf": 0.77}}, "Si_O_Si_bridges": 46, "oxygens_on_one_Si": 4, "O_O_bonds": 0}, "structure_from_the_learned_potentials": {"cell_angstrom": [10.5, 10.5, 30.0], "elements": "O O O Si O O Si O O Si Si Si O O Si Si O Si O Si O Si Si Si O O Si O Si O O O Si Si O O Si O O Si O O Si O O O O O O O O O O Si O Si Si O O Si O O O O O O O O Si O O O O O O O Hf Hf Hf Hf Hf Hf O Hf O Hf O O O O Hf O Hf O O O Hf O O Hf O O O O O O Hf Hf O O O O Hf Hf O O O O O O O O O O Hf O O O O O Hf Hf Hf Hf O Hf O Hf O O O O O Hf O Lu O O Ag O Lu Ag Lu Ag Ag Ag O Ag Lu O O O O O Lu O Lu O", "tags": "100100001000001110111101111100100010100001000010111100110001100001110101211222212111111212221122221122111111212121212111212221212211222212121221111111111111111111111111", "positions_angstrom": [[0.297, 7.808, 12.248], [1.394, 6.51, 7.477], [8.62, 4.161, 5.219], [0.533, 6.662, 11.126], [8.257, 10.079, 8.759], [5.277, 7.773, 5.691], [3.845, 8.242, 6.259], [9.301, 0.424, 6.658], [4.762, 8.386, 10.146], [4.896, 7.31, 8.97], [1.675, 0.043, 8.845], [8.517, 4.153, 8.347], [9.757, 8.275, 7.391], [2.667, 0.768, 7.808], [8.22, 10.25, 10.368], [6.979, 2.567, 11.104], [5.581, 2.63, 11.993], [6.628, 7.547, 6.545], [4.415, 5.965, 9.779], [3.007, 0.062, 11.822], [4.095, 1.976, 9.933], [7.22, 7.311, 13.041], [4.367, 3.67, 6.262], [5.579, 9.011, 11.35], [9.56, 9.778, 11.125], [10.082, 5.391, 11.561], [8.516, 5.11, 11.245], [8.403, 8.431, 13.176], [2.022, 5.938, 6.094], [6.277, 7.185, 8.112], [7.04, 9.263, 10.788], [3.202, 4.806, 6.128], [3.911, 0.792, 6.797], [8.727, 9.536, 7.309], [6.494, 2.795, 9.57], [3.847, 7.892, 7.863], [9.814, 9.058, 12.585], [3.892, 2.138, 5.839], [4.679, 3.568, 7.851], [0.535, 7.675, 8.197], [0.061, 2.708, 6.388], [7.965, 3.665, 11.766], [7.195, 4.681, 5.89], [7.486, 8.92, 6.477], [1.434, 8.998, 8.441], [0.747, 5.16, 5.377], [10.246, 1.056, 16.849], [3.81, 9.864, 6.016], [0.056, 7.129, 9.65], [7.776, 1.167, 11.052], [2.494, 9.591, 12.932], [3.088, 1.644, 12.307], [7.202, 4.192, 7.428], [10.064, 4.243, 6.039], [7.593, 6.291, 11.835], [3.585, 5.632, 11.181], [5.148, 2.332, 8.78], [7.341, 6.294, 5.828], [0.371, 0.977, 8.644], [4.014, 2.612, 11.413], [2.251, 0.007, 10.374], [2.702, 7.331, 5.505], [9.688, 4.899, 7.49], [8.979, 2.593, 8.464], [5.714, 4.137, 5.412], [4.707, 10.331, 11.718], [3.337, 4.033, 11.23], [8.303, 5.024, 9.658], [9.943, 1.676, 7.512], [5.846, 8.148, 12.686], [5.21, 1.019, 7.793], [4.298, 5.979, 12.571], [10.004, 0.923, 24.781], [5.401, 8.841, 16.311], [1.474, 9.764, 19.029], [1.255, 3.316, 22.765], [3.007, 4.733, 23.246], [1.254, 2.07, 24.352], [8.26, 7.315, 24.356], [6.818, 5.705, 19.357], [6.507, 4.734, 23.245], [8.2, 3.16, 20.706], [3.092, 7.274, 21.052], [8.151, 8.348, 20.627], [7.823, 3.959, 18.948], [3.037, 0.652, 19.188], [4.774, 4.856, 19.186], [8.266, 8.564, 22.773], [8.104, 9.524, 18.996], [1.256, 5.844, 22.965], [10.007, 9.979, 23.259], [1.258, 8.565, 22.772], [1.392, 3.33, 20.532], [2.957, 4.596, 21.055], [10.01, 8.611, 24.735], [3.006, 8.613, 24.729], [8.256, 2.068, 24.351], [3.004, 3.366, 24.721], [6.795, 5.75, 17.336], [3.585, 8.438, 16.937], [10.005, 3.364, 24.726], [4.755, 0.595, 22.962], [8.898, 8.562, 16.383], [6.219, 7.352, 20.391], [6.574, 9.735, 21.171], [1.115, 7.018, 19.329], [4.691, 8.635, 20.628], [0.579, 2.949, 17.242], [4.758, 5.848, 22.958], [3.382, 6.154, 17.293], [6.504, 3.364, 24.716], [0.987, 1.876, 19.095], [3.004, 9.981, 23.255], [6.824, 0.563, 19.481], [3.011, 6.17, 24.774], [6.552, 4.556, 21.131], [8.258, 0.591, 22.966], [8.745, 1.402, 20.003], [6.904, 1.528, 17.732], [1.744, 4.3, 18.743], [3.006, 0.925, 24.777], [2.062, 3.446, 16.086], [1.254, 0.593, 22.968], [4.753, 3.321, 22.762], [6.505, 9.982, 23.254], [6.301, 2.082, 20.682], [6.508, 6.171, 24.773], [3.852, 7.974, 18.878], [8.262, 3.316, 22.764], [8.258, 5.844, 22.962], [1.445, 8.503, 20.633], [4.666, 3.28, 20.518], [4.754, 2.071, 24.346], [4.759, 7.317, 24.352], [10.006, 6.169, 24.778], [10.007, 4.731, 23.25], [9.507, 3.836, 16.612], [1.258, 7.316, 24.357], [4.921, 10.306, 19.304], [6.509, 8.613, 24.726], [2.184, 7.985, 15.62], [4.757, 8.57, 22.77], [6.503, 0.924, 24.775], [2.91, 6.082, 19.338], [2.098, 6.298, 11.091], [10.056, 0.155, 18.849], [4.154, 2.325, 18.531], [7.085, 0.629, 15.187], [3.17, 7.45, 13.73], [10.034, 4.044, 21.03], [9.055, 10.406, 15.442], [10.242, 7.544, 17.726], [3.831, 4.023, 17.182], [5.974, 0.487, 13.46], [1.904, 10.279, 14.995], [5.036, 4.622, 14.188], [5.415, 3.214, 15.948], [1.812, 5.734, 15.536], [7.076, 7.543, 16.252], [3.021, 2.038, 20.766], [2.994, 9.884, 21.067], [3.315, 0.013, 17.117], [10.026, 9.315, 20.964], [10.227, 10.1, 13.728], [7.445, 3.615, 16.914], [6.991, 6.566, 14.43], [5.368, 0.949, 16.437], [8.559, 6.682, 19.694]]}, "structure_after_r2SCAN": {"cell_angstrom": [10.5, 10.5, 30.0], "elements": "O O O Si O O Si O O Si Si Si O O Si Si O Si O Si O Si Si Si O O Si O Si O O O Si Si O O Si O O Si O O Si O O O O O O O O O O Si O Si Si O O Si O O O O O O O O Si O O O O O O O Hf Hf Hf Hf Hf Hf O Hf O Hf O O O O Hf O Hf O O O Hf O O Hf O O O O O O Hf Hf O O O O Hf Hf O O O O O O O O O O Hf O O O O O Hf Hf Hf Hf O Hf O Hf O O O O O Hf O Lu O O Ag O Lu Ag Lu Ag Ag Ag O Ag Lu O O O O O Lu O Lu O", "tags": "100100001000001110111101111100100010100001000010111100110001100001110101211222212111111212221122221122111111212121212111212221212211222212121221111111111111111111111111", "positions_angstrom": [[0.298, 7.812, 12.238], [1.394, 6.51, 7.477], [8.62, 4.161, 5.219], [0.513, 6.663, 11.115], [8.257, 10.079, 8.759], [5.277, 7.773, 5.691], [3.845, 8.242, 6.259], [9.301, 0.424, 6.658], [4.735, 8.382, 10.144], [4.896, 7.31, 8.97], [1.675, 0.043, 8.845], [8.517, 4.153, 8.347], [9.757, 8.275, 7.391], [2.667, 0.768, 7.808], [8.202, 10.24, 10.365], [6.97, 2.552, 11.104], [5.571, 2.628, 11.98], [6.628, 7.547, 6.545], [4.408, 5.962, 9.765], [2.994, 0.071, 11.817], [4.081, 1.999, 9.921], [7.196, 7.301, 13.011], [4.367, 3.67, 6.262], [5.559, 9.013, 11.337], [9.542, 9.762, 11.113], [10.058, 5.399, 11.562], [8.498, 5.1, 11.241], [8.391, 8.402, 13.134], [2.022, 5.938, 6.094], [6.277, 7.185, 8.112], [7.01, 9.258, 10.754], [3.202, 4.806, 6.128], [3.911, 0.792, 6.797], [8.727, 9.536, 7.309], [6.498, 2.778, 9.565], [3.847, 7.892, 7.863], [9.798, 9.051, 12.573], [3.892, 2.138, 5.839], [4.679, 3.568, 7.851], [0.535, 7.675, 8.197], [0.061, 2.708, 6.388], [7.968, 3.647, 11.757], [7.195, 4.681, 5.89], [7.486, 8.92, 6.477], [1.434, 8.998, 8.441], [0.747, 5.16, 5.377], [10.162, 1.171, 16.82], [3.81, 9.864, 6.016], [0.034, 7.127, 9.64], [7.762, 1.151, 11.063], [2.486, 9.593, 12.921], [3.074, 1.652, 12.292], [7.202, 4.192, 7.428], [10.064, 4.243, 6.039], [7.546, 6.265, 11.814], [3.565, 5.647, 11.16], [5.148, 2.332, 8.78], [7.341, 6.294, 5.828], [0.371, 0.977, 8.644], [4.006, 2.619, 11.407], [2.244, 0.017, 10.368], [2.702, 7.331, 5.505], [9.688, 4.899, 7.49], [8.979, 2.593, 8.464], [5.714, 4.137, 5.412], [4.691, 10.337, 11.696], [3.343, 4.048, 11.253], [8.29, 5.021, 9.654], [9.943, 1.676, 7.512], [5.836, 8.162, 12.674], [5.21, 1.019, 7.793], [4.269, 6.05, 12.539], [9.92, 1.059, 24.722], [5.306, 8.94, 16.251], [1.398, 9.904, 18.969], [1.171, 3.452, 22.706], [2.924, 4.87, 23.187], [1.171, 2.207, 24.294], [8.177, 7.452, 24.297], [6.733, 5.844, 19.306], [6.423, 4.871, 23.187], [8.126, 3.312, 20.652], [3.011, 7.415, 20.997], [8.066, 8.49, 20.568], [7.756, 4.102, 18.891], [2.961, 0.785, 19.139], [4.687, 4.992, 19.128], [8.182, 8.701, 22.715], [8.027, 9.668, 18.947], [1.173, 5.98, 22.907], [9.924, 10.116, 23.2], [1.174, 8.701, 22.714], [1.308, 3.473, 20.478], [2.868, 4.741, 20.996], [9.927, 8.748, 24.676], [2.922, 8.75, 24.67], [8.172, 2.205, 24.292], [2.921, 3.502, 24.662], [6.701, 5.864, 17.28], [3.486, 8.557, 16.874], [9.922, 3.501, 24.667], [4.672, 0.731, 22.903], [8.797, 8.671, 16.337], [6.126, 7.51, 20.291], [6.489, 9.877, 21.118], [1.021, 7.15, 19.279], [4.606, 8.78, 20.565], [0.512, 3.078, 17.21], [4.674, 5.984, 22.899], [3.296, 6.298, 17.242], [6.42, 3.501, 24.658], [0.889, 2.014, 19.065], [2.92, 10.118, 23.196], [6.754, 0.715, 19.45], [2.927, 6.307, 24.715], [6.476, 4.712, 21.071], [8.174, 0.728, 22.908], [8.664, 1.55, 19.979], [6.828, 1.68, 17.703], [1.652, 4.432, 18.684], [2.922, 1.061, 24.718], [1.994, 3.534, 16.057], [1.17, 0.729, 22.909], [4.67, 3.458, 22.704], [6.422, 10.119, 23.196], [6.218, 2.239, 20.631], [6.424, 6.308, 24.714], [3.728, 8.136, 18.829], [8.178, 3.452, 22.706], [8.175, 5.981, 22.903], [1.365, 8.64, 20.568], [4.578, 3.419, 20.459], [4.671, 2.207, 24.288], [4.675, 7.454, 24.294], [9.923, 6.306, 24.72], [9.924, 4.867, 23.192], [9.442, 3.948, 16.543], [1.174, 7.453, 24.298], [4.852, 10.457, 19.242], [6.425, 8.75, 24.667], [2.082, 8.123, 15.561], [4.673, 8.706, 22.711], [6.42, 1.061, 24.716], [2.822, 6.223, 19.284], [2.071, 6.283, 11.046], [9.975, 0.293, 18.822], [4.071, 2.465, 18.473], [7.011, 0.699, 15.173], [3.118, 7.41, 13.776], [9.954, 4.197, 20.986], [8.998, 10.514, 15.409], [10.158, 7.664, 17.657], [3.765, 4.158, 17.12], [5.895, 0.444, 13.471], [1.808, 10.399, 14.939], [4.956, 4.732, 14.184], [5.336, 3.314, 15.903], [1.571, 5.882, 15.6], [6.978, 7.642, 16.189], [2.94, 2.183, 20.713], [2.914, 10.032, 21.01], [3.258, 0.147, 17.065], [9.945, 9.454, 20.908], [10.179, 10.115, 13.706], [7.381, 3.741, 16.865], [6.96, 6.571, 14.407], [5.284, 1.067, 16.431], [8.472, 6.813, 19.667]]}, "run_times": ["melt and quench of 2 cells with the learned potential PET-MAD, 64 runs (168 atoms): 2,308 to 5,326 s each on 4 vCPUs (AMD EPYC, Intel Xeon).", "r²SCAN relaxation, 125 runs (168 atoms): 147 to 1,434 s each on 16 vCPUs (AMD EPYC, Intel Xeon).", "HSE06 single point, 4 runs (168 atoms): 546 to 1,213 s each on 16 vCPUs (AMD EPYC, Intel Xeon)."]}